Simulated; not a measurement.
{"series": "Guests making the same hops into vacancies of amorphous Ni₅₀Zr₅₀, in which only the guest changes", "guest": "Ag", "host": "amorphous Ni₅₀Zr₅₀", "what": "One Ag atom on a site of Ni or Zr, hopping into a vacancy of that site's element beside it. A real glass needn't diffuse by vacancies, which can close up, above all when it's warm.", "method": "Plane-wave PAW DFT in our DFT code, in neutral cells at the host's own lattice, with a Gaussian smearing of 0.1 eV and no vibrational terms. r²SCAN relaxed the atoms to about 0.025 eV/Å, and ran climbing-image elastic bands to 0.06, at the one k-point (¼, ¼, ¼) and without the program's default test that a top has only one unstable direction. Its energies are single points with a search for lower electronic states, on a shifted 2×2×2 mesh, with a smooth cutoff centred on 510 eV, and are extrapolated to no smearing. PBEsol and RPBE have the same structures, scaled to the host's volume in that functional, with no relaxation or search of their own, so a very low barrier can come out negative. They start from r²SCAN's state, or for a foreign guest from V to Ni afresh, with a moment on it.", "search": "The learned potential PET-MAD-S 1.6 tried 96 random vacancies, each with up to three of its nearest like atoms. 54 stayed open at both ends of a hop with a barrier, and each took its easiest such hop. r²SCAN ran 12 of them for the host's own atom, and these are among those that it confirmed. So they aren't a fair sample of all its sites, and probably favour that atom over a guest. A guest starts from that atom's band. The potential also relaxed three bowed paths for it, and r²SCAN ran the lowest that went another way, if that was about as low. Other neighbours' hops, and the vacancy's way back round the guest, weren't tried.", "definitions": "The substitution energy is that of exchanging a host atom for the guest, with both elements as reservoirs. It and the binding count from any lower state to which the host relaxed once its atom was put back (host_settled_by_eV). A vacancy's formation energy is against its own element too. The binding is positive where the guest makes the vacancy cheaper to form. The barrier is the path's top over its start. The activation over the host's own atom is the guest's barrier, less that atom's on the same hop and less the binding. An element's reference is its crystal, relaxed in each functional: face-centred cubic Ag; face-centred cubic Ni (μB an atom: 0.7 in r²SCAN, 0.6 in PBEsol, 0.7 in RPBE); hexagonal close-packed Zr. A rate is (kT/h) exp(−barrier/kT), with that prefactor assumed, for a guest that is already at the start. It ignores the hop back, and so is no rate of diffusion. Neighbours lie within 0.45 Å of the sum of the two covalent radii. Charges and volumes are Bader's, and are null where the program warned of unstable basins at or beside the guest, and for Be, whose charges proved erratic. Moments are Hirshfeld's, and in a host that is otherwise no magnet a small one on the cell alone may be an artefact. atoms_near lists those within 3.6 Å of the guest, by their x, y and z from it in Å. band is at the one k-point, and gives each image's distance of the guest from its start in Å, and its energy in eV. Of the other bands, an unfinished one was usually stopped as too high, so its top is no saddle, and one to no well ends under 0.05 eV below its top. band's_warnings are the program's own codes. estimated_change_at_a_relaxed_volume_eV comes from the pressures and the bulk modulus, and isn't included in any value.", "lab_check": "This missed its check. In 14 cases in glasses of metals alone, changes between guests in the main method's mean activation over the host's own atom were set against those in measured activation energies of diffusion (Hahn et al., 1987; Dörner and Mehrer, 1991; Sharma et al., 1994; Faupel et al., 2003). They were off by a mean of 0.28 eV, or 99% of their measured size, and 3 of the 6 over 0.3 eV had the right sign. No barrier, binding, substitution energy or vacancy's energy was checked by itself.", "known_errors": "Sites differ, and one guest's barriers in one host scatter by a median 60% of their mean. A missed path leaves a barrier too high. Twice as many bowed paths from another seed moved 48 barriers by a mean of 0.000 eV (0.0% of their mean size). Going from the one k-point to the mesh moved 1309 barriers of voids and vacancies by a mean of 0.05 eV (5% of their mean size), and a 3×3×3 mesh then moved 16 voids' barriers by a mean of 0.02 eV (1% of their mean size). VASP's r²SCAN, on the same structures, differed from 23 barriers by a mean of 0.005 eV (0.5% of their mean size). The test of a top's order left 13 voids' barriers unchanged, 12 of them in metallic glasses. Three more, in trial cells of nitrides, gave no comparison, as the repeat found a lower start. No larger cell was tried.", "the_host": {"cells": "3 periodic cells with no surface, chosen from four or five for a low energy and no strong Bragg peak, though so small a cell can be partly ordered or demixed. Learned potentials quenched them from the melt (NEP89, under 1 GPa, at about 1, 20 and 30 K/ps). The learned PET-MAD-S 1.6 annealed each briefly and kept whichever of 380 or more local disturbances, swaps of unlike atoms among them, lowered it, and r²SCAN relaxed it to about zero stress. Such a glass can still settle further, and a deposited film can be more porous, less pure or crystalline.", "atoms_in_a_cell": {"Ni": 50, "Zr": 50}, "in_r²SCAN_without_spin": {"density_g_cm3": 7.52, "one_cell's_rough_bulk_modulus_GPa": 140, "states_at_the_Fermi_level_per_eV_and_atom": 0.84, "mean_Bader_charges_e": {"Ni": -1.28, "Zr": 1.28}}}, "over_the_hops": {"on_Ni_sites": {"substitution_energy_eV": {"count": 2, "mean": {"r²SCAN": 1.22, "PBEsol": 1.14, "RPBE": 1.23}, "r²SCAN's_range": [1.17, 1.26], "r²SCAN's_standard_error": 0.05, "methods'_agreement_beyond_0.05_eV": {"on_each_member's_sign": {"agree": 2, "disagree": 0}, "on_each_pair's_order": {"agree": 0, "disagree": 0, "too_close_to_tell": 1}}}, "binding_to_the_vacancy_eV": {"count": 1, "mean": {"r²SCAN": -0.12, "PBEsol": -0.2, "RPBE": -0.16}, "methods'_agreement_beyond_0.05_eV": {"on_each_member's_sign": {"agree": 1, "disagree": 0}}}, "barrier_eV": {"count": 1, "mean": {"r²SCAN": 0.26, "PBEsol": 0.23, "RPBE": 0.22}, "methods'_agreement_beyond_0.05_eV": {"on_each_member's_sign": {"agree": 1, "disagree": 0}}}, "activation_over_the_host's_own_atom_eV": {"count": 1, "mean": {"r²SCAN": -0.22, "PBEsol": -0.15, "RPBE": -0.2}, "methods'_agreement_beyond_0.05_eV": {"on_each_member's_sign": {"agree": 1, "disagree": 0}}}}, "on_Zr_sites": {"substitution_energy_eV": {"count": 2, "mean": {"r²SCAN": 0.53, "PBEsol": 0.42, "RPBE": 0.48}, "r²SCAN's_range": [0.44, 0.61], "r²SCAN's_standard_error": 0.08, "methods'_agreement_beyond_0.05_eV": {"on_each_member's_sign": {"agree": 2, "disagree": 0}, "on_each_pair's_order": {"agree": 1, "disagree": 0}}}, "binding_to_the_vacancy_eV": {"count": 1, "mean": {"r²SCAN": -0.17, "PBEsol": -0.18, "RPBE": -0.11}, "methods'_agreement_beyond_0.05_eV": {"on_each_member's_sign": {"agree": 1, "disagree": 0}}}, "barrier_eV": {"count": 1, "mean": {"r²SCAN": 0.28, "PBEsol": 0.36, "RPBE": 0.36}, "methods'_agreement_beyond_0.05_eV": {"on_each_member's_sign": {"agree": 1, "disagree": 0}}}, "activation_over_the_host's_own_atom_eV": {"count": 1, "mean": {"r²SCAN": 0.31, "PBEsol": 0.33, "RPBE": 0.31}, "methods'_agreement_beyond_0.05_eV": {"on_each_member's_sign": {"agree": 1, "disagree": 0}}}}}, "hops": [{"hop": 1, "cell": 1, "between_sites_of": "Ni", "no_barrier": "From both sites the guest relaxed to within 1 Å of one place, so it makes no hop between them.", "no_binding": "The guest's places with and without the vacancy are 1.8 Å apart, so the difference between two sites would count as binding.", "doubts": ["At the start, the guest lies over 1 Å from its place in the hop of the host's own atom."], "substitution_energy_eV": {"r²SCAN": 1.17, "PBEsol": 1.12, "RPBE": 1.21}, "barrier_of_the_host's_own_atom_eV": {"r²SCAN": 0.18, "PBEsol": 0.24, "RPBE": 0.22}, "vacancy's_formation_energy_with_no_guest_eV": {"r²SCAN": 1.71, "PBEsol": 1.78, "RPBE": 1.68}, "in_r²SCAN": {"with_no_vacancy": {"distance_from_the_site_Å": 0.1, "neighbours": {"Ni": {"count": 2, "shortest_Å": 2.53, "mean_Å": 2.59}, "Zr": {"count": 8, "shortest_Å": 2.69, "mean_Å": 2.99}}, "charge_e": -1.29, "volume_Å³": 22.8, "moment_μB": 0.0}, "at_the_start": {"neighbours": {"Ni": {"count": 2, "shortest_Å": 2.83, "mean_Å": 2.86}, "Zr": {"count": 8, "shortest_Å": 2.84, "mean_Å": 3.05}}, "charge_e": -1.28, "volume_Å³": 25.4, "moment_μB": 0.0, "atoms_near": "Ni 0.47 2.37 1.47; Zr -0.47 -2.31 -1.59; Zr 2.37 1.63 -0.08; Zr -2.05 1.63 1.20; Zr 0.02 -0.80 2.77; Ni -0.28 -2.68 1.05; Zr 0.60 0.58 -2.83; Zr -2.47 0.50 -2.03; Zr -3.01 -1.22 0.68; Ni 2.24 0.75 2.46; Zr -0.26 3.27 -1.03"}}}, {"hop": 2, "cell": 1, "between_sites_of": "Zr", "no_barrier": "Beside this guest, a host atom (Zr) moved into the vacancy, so the guest doesn't make this hop.", "no_binding": "The vacancy didn't stay open beside this guest.", "substitution_energy_eV": {"r²SCAN": 0.61, "PBEsol": 0.48, "RPBE": 0.54}, "barrier_of_the_host's_own_atom_eV": {"r²SCAN": 0.15, "PBEsol": 0.15, "RPBE": 0.18}, "vacancy's_formation_energy_with_no_guest_eV": {"r²SCAN": 2.95, "PBEsol": 3.17, "RPBE": 2.8}, "in_r²SCAN": {"with_no_vacancy": {"distance_from_the_site_Å": 0.1, "neighbours": {"Ni": {"count": 5, "shortest_Å": 2.59, "mean_Å": 2.76}, "Zr": {"count": 8, "shortest_Å": 3.04, "mean_Å": 3.19}}, "charge_e": -0.62, "volume_Å³": 20.4, "moment_μB": 0.0}, "at_the_start": {"neighbours": {"Ni": {"count": 5, "shortest_Å": 2.55, "mean_Å": 2.71}, "Zr": {"count": 7, "shortest_Å": 3.0, "mean_Å": 3.15}}, "charge_e": -0.68, "volume_Å³": 20.9, "moment_μB": 0.0, "atoms_near": "Ni -2.49 0.24 -0.50; Ni 2.33 0.63 0.97; Ni 0.76 -1.87 -1.85; Ni 1.15 2.40 -0.67; Ni 0.00 -2.90 0.39; Zr 0.64 0.06 2.93; Zr -0.70 0.14 -2.92; Zr -2.04 -1.78 1.37; Zr -1.54 2.63 -0.44; Zr 2.40 -1.92 0.50; Zr 2.63 0.42 -1.75; Ni -1.51 2.32 2.26"}}}, {"hop": 3, "cell": 2, "between_sites_of": "Zr", "barrier_eV": {"r²SCAN": 0.28, "PBEsol": 0.36, "RPBE": 0.36}, "end_over_start_eV": {"r²SCAN": -0.06, "PBEsol": 0.01, "RPBE": 0.05}, "substitution_energy_eV": {"r²SCAN": 0.44, "PBEsol": 0.37, "RPBE": 0.42}, "binding_to_the_vacancy_eV": {"r²SCAN": -0.17, "PBEsol": -0.18, "RPBE": -0.11}, "activation_over_the_host's_own_atom_eV": {"r²SCAN": 0.31, "PBEsol": 0.33, "RPBE": 0.31}, "barrier_of_the_host's_own_atom_eV": {"r²SCAN": 0.14, "PBEsol": 0.2, "RPBE": 0.16}, "vacancy's_formation_energy_with_no_guest_eV": {"r²SCAN": 1.67, "PBEsol": 1.68, "RPBE": 1.5}, "log10_of_the_hop's_rate_per_s": {"100 °C": {"r²SCAN": 9.1, "PBEsol": 8.1, "RPBE": 8.0, "spread": 1.1}, "400 °C": {"r²SCAN": 11.0, "PBEsol": 10.5, "RPBE": 10.5, "spread": 0.5}}, "in_r²SCAN": {"with_no_vacancy": {"distance_from_the_site_Å": 0.2, "neighbours": {"Ni": {"count": 6, "shortest_Å": 2.67, "mean_Å": 2.77}, "Zr": {"count": 6, "shortest_Å": 2.81, "mean_Å": 2.97}}, "charge_e": -0.76, "volume_Å³": 19.5, "moment_μB": 0.0}, "at_the_start": {"neighbours": {"Ni": {"count": 6, "shortest_Å": 2.53, "mean_Å": 2.79}, "Zr": {"count": 5, "shortest_Å": 2.76, "mean_Å": 2.94}}, "charge_e": -0.69, "volume_Å³": 20.2, "moment_μB": 0.0, "atoms_near": "Ni 1.01 -1.80 1.46; Zr 0.85 2.44 0.98; Ni 0.62 2.02 -1.79; Ni 2.23 0.42 1.64; Ni -1.40 -2.32 -0.70; Ni 2.57 0.68 -0.99; Zr -2.76 -0.54 0.67; Zr -1.53 -0.04 -2.50; Zr 1.11 -2.18 -1.61; Ni -1.63 1.52 2.02; Zr -2.05 2.43 -0.39; Ni 1.14 -0.06 -3.19"}, "at_the_top": {"neighbours": {"Ni": {"count": 4, "shortest_Å": 2.41, "mean_Å": 2.64}, "Zr": {"count": 8, "shortest_Å": 2.74, "mean_Å": 3.31}}, "charge_e": -0.58, "volume_Å³": 21.1, "moment_μB": 0.0, "atoms_near": "Ni 1.53 -1.83 0.27; Ni -1.51 1.86 0.99; Ni 2.61 0.57 0.45; Zr -2.69 -0.22 -0.49; Zr 1.17 2.54 -0.30; Ni -1.10 -1.95 -1.74; Zr -0.79 0.43 -3.13; Ni 0.23 -2.33 2.45; Zr 0.07 1.65 2.97; Zr 1.45 -1.90 -2.57; Ni 2.72 0.63 -2.14; Zr -0.31 -3.52 0.06; Ni -2.42 0.20 2.65; Zr -1.83 2.77 -1.39"}, "moving_most_across_the_top": "the guest", "at_the_end": {"neighbours": {"Ni": {"count": 5, "shortest_Å": 2.47, "mean_Å": 2.67}, "Zr": {"count": 6, "shortest_Å": 2.86, "mean_Å": 3.11}}, "charge_e": -0.64, "volume_Å³": 20.6, "moment_μB": 0.0}, "jump_Å": 2.46, "neighbours_left_behind": 6, "other_atoms_that_moved_over_1_Å": [], "band": [[0.0, 0.0], [0.2, 0.06], [0.4, 0.15], [0.8, 0.25], [1.2, 0.31], [1.7, 0.19], [2.1, 0.02], [2.5, -0.04]], "moved_with_spin": false, "rise_in_the_cell's_pressure_from_start_to_top_GPa": 0.24, "estimated_change_at_a_relaxed_volume_eV": {"barrier": 0.03}}}, {"hop": 4, "cell": 3, "between_sites_of": "Ni", "barrier_eV": {"r²SCAN": 0.26, "PBEsol": 0.23, "RPBE": 0.22}, "end_over_start_eV": {"r²SCAN": -0.24, "PBEsol": -0.21, "RPBE": -0.22}, "substitution_energy_eV": {"r²SCAN": 1.26, "PBEsol": 1.16, "RPBE": 1.25}, "binding_to_the_vacancy_eV": {"r²SCAN": -0.12, "PBEsol": -0.2, "RPBE": -0.16}, "activation_over_the_host's_own_atom_eV": {"r²SCAN": -0.22, "PBEsol": -0.15, "RPBE": -0.2}, "barrier_of_the_host's_own_atom_eV": {"r²SCAN": 0.6, "PBEsol": 0.59, "RPBE": 0.57}, "vacancy's_formation_energy_with_no_guest_eV": {"r²SCAN": 1.24, "PBEsol": 1.26, "RPBE": 1.25}, "log10_of_the_hop's_rate_per_s": {"100 °C": {"r²SCAN": 9.4, "PBEsol": 9.7, "RPBE": 9.9, "spread": 0.5}, "400 °C": {"r²SCAN": 11.2, "PBEsol": 11.4, "RPBE": 11.5, "spread": 0.3}}, "host_settled_by_eV": {"r²SCAN": 0.12}, "in_r²SCAN": {"with_no_vacancy": {"distance_from_the_site_Å": 0.2, "neighbours": {"Ni": {"count": 2, "shortest_Å": 2.81, "mean_Å": 2.82}, "Zr": {"count": 8, "shortest_Å": 2.72, "mean_Å": 2.89}}, "charge_e": -1.51, "volume_Å³": 23.5, "moment_μB": 0.0}, "at_the_start": {"neighbours": {"Ni": {"count": 1, "shortest_Å": 2.87, "mean_Å": 2.87}, "Zr": {"count": 8, "shortest_Å": 2.73, "mean_Å": 2.93}}, "charge_e": -1.65, "volume_Å³": 26.0, "moment_μB": 0.0, "atoms_near": "Zr 1.84 1.27 -1.57; Zr -2.03 1.23 1.40; Zr 0.54 -2.45 -1.15; Zr 1.89 1.12 1.73; Zr -1.19 -2.03 1.61; Ni -0.06 2.74 0.86; Zr -2.68 -0.91 -0.98; Zr -1.13 2.33 -1.77; Zr -0.22 -0.25 -3.36"}, "at_the_top": {"neighbours": {"Zr": {"count": 9, "shortest_Å": 2.69, "mean_Å": 3.07}}, "charge_e": -1.49, "volume_Å³": 26.6, "moment_μB": 0.0, "atoms_near": "Zr 0.91 2.48 0.52; Zr -0.60 -1.30 -2.34; Zr 0.61 -1.09 2.47; Zr -2.66 -1.08 0.48; Zr 2.66 -0.35 -1.49; Zr -2.59 1.95 0.04; Zr 0.65 1.99 -2.49; Ni 2.88 0.35 1.56; Zr -0.50 -3.31 0.29; Ni 1.06 1.46 2.87; Zr -1.85 0.82 2.94"}, "moving_most_across_the_top": "the guest", "at_the_end": {"neighbours": {"Ni": {"count": 3, "shortest_Å": 2.87, "mean_Å": 3.0}, "Zr": {"count": 8, "shortest_Å": 2.77, "mean_Å": 3.0}}, "charge_e": -1.33, "volume_Å³": 24.3, "moment_μB": 0.0}, "jump_Å": 2.97, "neighbours_left_behind": 5, "other_atoms_that_moved_over_1_Å": [], "band": [[0.0, 0.0], [0.3, 0.07], [0.5, 0.06], [0.9, 0.13], [1.4, 0.22], [1.8, 0.29], [2.1, 0.27], [2.4, 0.21], [2.7, 0.03], [3.0, -0.11]], "moved_with_spin": false, "rise_in_the_cell's_pressure_from_start_to_top_GPa": 0.07, "estimated_change_at_a_relaxed_volume_eV": {"barrier": 0.0}}}], "run_times": ["r²SCAN relaxations and elastic bands in our DFT code, for a hop into a vacancy, 3 runs (99 atoms): 35 to 52 s each on one H200.", "searches for lower electronic states, and single points in r²SCAN, PBEsol and RPBE, in our DFT code, 7 runs (99 to 100 atoms): 38 to 144 s each on one H200.", "a search for paths on the learned potential PET-MAD-S 1.6, 4 runs (99 atoms): 224 to 638 s each on 4 vCPUs (AMD EPYC, Intel Xeon).", "r²SCAN relaxations and elastic bands in our DFT code, for a hop into a vacancy, 5 runs (99 atoms): 17 to 197 s each on one H100.", "searches for lower electronic states, and single points in r²SCAN, PBEsol and RPBE, in our DFT code, 9 runs (99 to 100 atoms): 43 to 146 s each on one H100.", "r²SCAN relaxations in our DFT code, of a guest on the host's site, 4 runs (100 atoms): 234 to 290 s each on 8 vCPUs (Intel Xeon).", "r²SCAN relaxation of an element's crystal in our DFT code, 3 runs (1 to 2 atoms): 7 to 12 s each on 8 vCPUs (AMD EPYC).", "PBEsol relaxation of an element's crystal in our DFT code, 3 runs (1 to 2 atoms): 6 to 8 s each on 8 vCPUs (AMD EPYC).", "RPBE relaxation of an element's crystal in our DFT code, 3 runs (1 to 2 atoms): 7 to 9 s each on 8 vCPUs (AMD EPYC)."]}